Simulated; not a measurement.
{"what": "The passage of one Pb atom through monolayer 1H-MoS₂ with Nb in place of one Mo.", "series": ["Metals through monolayer 1H-MoS₂ with Nb in place of one Mo (the metal changes)", "Pb through openings in monolayer 1H-MoS₂ (the opening changes)"], "method": "Plane-wave PAW DFT in our DFT code, with a smooth cutoff about 450 eV, Gaussian smearing of 0.01 eV, a dipole correction and a search for lower electronic states at each minimum and top. Structures, and every value that names no other method, are from r²SCAN+rVV10 on Γ alone, at its own lattice constant. The values of HSE06+rVV10, rev-vdW-DF2, RPBE are single points at those structures, and not their own minima or saddles. HSE06's rVV10 has our DFT code's own fitted damping. RPBE has no dispersion. Each value under energies includes the change that r²SCAN+rVV10 gave on a Γ-centred 3×3 k-mesh. The periodic cell is neutral, with one guest, and the sheet free-standing, with no substrate, metal film or field. Energies are static, with no zero-point or thermal terms, and with collinear spin and no spin–orbit coupling.", "search": "The learned potential PET-MAD-S 1.6 proposed the structures: it dropped the atom on up to ten spots of each face (or of one, where they're alike) and put it at 16 random places in the sheet, all within 2.4 Å of the defect's middle, and relaxed 8 ways through, of which 3 had their minima relaxed in DFT. The minima and tops given here were then relaxed in r²SCAN+rVV10, with every atom free and the cell fixed, the tops by a climbing elastic band. The atom was also dropped into the widest channel in r²SCAN+rVV10 itself. The path is the lowest over all those hops, which may be joined through copies by symmetry. Hops that looked far lower than the highest weren't climbed. No path was tried on which the atom stays behind in place of one of the sheet's, so a lower route may exist. The landings and the path were chosen on the coarser k-mesh. In choosing the deepest minimum, one more within 0.15 eV of the lowest was also compared on the finer one.", "lab_check": "The barriers are unchecked, as we found no measured one for a metal's passage through a known opening. Against related measurements, mostly on supported sheets or bulk crystals, r²SCAN+rVV10 missed two of our marks. Taking a top under the free atom's energy plus 0.3 eV as passable, it gave 4 of 5 reported outcomes (3 of them inferred with DFT's help), but not the only one that was blocked, Au at bilayer silica. For K on graphene it gave a binding 46% (0.46 eV) stronger, and a height just over 7% lower, than those on graphite, against marks of 25% and 7%. It met our marks on 6 bond lengths in graphene's holes (1.2% off on average; 4 are EXAFS fits of N-doped carbon powders) and on adatoms' sites and magnetism (5 of 6 right, but not Co's site).", "known_errors": "The search can miss a lower path or minimum. A second one, with other random starts and twice the effort, moved 5 of 58 random cases' barriers by over 0.1 eV: one down by 0.4 eV (53%), and four up by 8 to 14%. Another learned potential led DFT to a barrier over 0.1 eV lower in 2 of 27 (by 4 to 5%), and to such a deeper minimum in 1 of 28 (by 7% of its binding). Cells about twice as large moved 10 barriers by 0.05 eV on average (1.5% of their mean, but 45% of the smallest), and their binding energies by up to 7%, though the cases that depend most on the k-mesh weren't among them. In 4 cases VASP, on the same structures, differed by up to 0.02 eV in the barrier (at most 8%) and up to 0.13 eV in the binding energy (29% of that one).", "definitions": "A minimum counts if the guest has pulled none of the sheet's atoms from its place and lies within 3.2 Å of the defect's axis, or else only where no other was found. A landing is the lowest such one that an atom dropped from that side relaxed into, which can lie within the sheet, or at which the proposed paths stopped at over 2.1 Å from the middle on that side, if the way from there has the same top. A barrier is the path's top over that landing, so it leaves out the energy to get away again afterwards. The binding energy is the free atom's and the empty sheet's, less that of the deepest minimum that counts, which needn't lie on the path. A height is over the sheet's middle plane, as that lies about the atom. The solid metal is fcc Pb.", "empty_sheet": {"cell": "Mo26S54Nb1", "unstrained_lattice_constant_A": 3.172, "faces_are_alike": true, "widest_straight_channel_radius_to_the_nuclei_A": 1.82, "cell_moment_muB": {"r²SCAN+rVV10": 1.0, "HSE06+rVV10": 1.0, "rev-vdW-DF2": 1.0, "RPBE": 1.0}, "highest_filled_and_lowest_empty_level_from_the_upper_vacuum_eV": {"r²SCAN+rVV10": [-6.12, -5.98], "HSE06+rVV10": [-6.37, -6.03]}, "about": "This is the lowest form that was found from starts near the plain cut. One whose atoms have hopped to other sites could be lower.", "largest_move_as_the_opening_relaxed_A": 0.05}, "free_atom_moment_muB": {"r²SCAN+rVV10": 2.0, "HSE06+rVV10": 2.0, "rev-vdW-DF2": 2.0, "RPBE": 2.0}, "energies": {"barrier_from_above_eV": {"r²SCAN+rVV10": 7.87, "HSE06+rVV10": 7.05, "rev-vdW-DF2": 7.84, "RPBE": 8.36}, "binding_energy_eV": {"r²SCAN+rVV10": 2.61, "HSE06+rVV10": 2.82, "rev-vdW-DF2": 2.62, "RPBE": 1.97}, "top_over_the_free_atom_eV": {"r²SCAN+rVV10": 5.26, "HSE06+rVV10": 4.23, "rev-vdW-DF2": 5.22, "RPBE": 6.4}, "deepest_minimum_over_the_solid_metal_eV": {"r²SCAN+rVV10": 0.5}, "top_over_the_solid_metal_eV": {"r²SCAN+rVV10": 8.36}, "deepest_minimum_over_an_adatom_on_the_perfect_sheet_eV": {"r²SCAN+rVV10": -1.49, "HSE06+rVV10": -1.72, "rev-vdW-DF2": -1.45, "RPBE": -1.37}, "top_over_an_adatom_on_the_perfect_sheet_eV": {"r²SCAN+rVV10": 6.38, "HSE06+rVV10": 5.34, "rev-vdW-DF2": 6.39, "RPBE": 6.99}}, "agreement": {"barrier_from_above": "The 4 functionals span 1.31 eV (17% of r²SCAN+rVV10's value), and agree on the sign.", "binding_energy": "The 4 functionals span 0.85 eV (33% of r²SCAN+rVV10's value), and agree on the sign.", "top_over_the_free_atom": "The 4 functionals span 2.17 eV (41% of r²SCAN+rVV10's value), and agree on the sign."}, "rates": {"about": "log₁₀ of the passages a second of an atom at the upper landing, by Arrhenius's law with an assumed, and not calculated, attempt frequency of 10¹³ per second. It leaves out getting away on the far side, and the atom's leaving by easier ways.", "at_100_C": {"r²SCAN+rVV10": -93.3, "HSE06+rVV10": -82.2, "rev-vdW-DF2": -92.9, "RPBE": -99.9, "spread_in_decades": 17.7}, "at_400_C": {"r²SCAN+rVV10": -45.9, "HSE06+rVV10": -39.8, "rev-vdW-DF2": -45.7, "RPBE": -49.6, "spread_in_decades": 9.8}}, "landing_from_above": {"height_A": 3.72, "nearest_neighbours_A": {"S": [2.72, 2.72]}, "guest_hirshfeld_moment_muB": 0.69, "guest_bader_charge_e": 0.74, "largest_move_of_a_sheet_atom_A": 0.04, "cell_moment_muB": {"r²SCAN+rVV10": 1.0, "HSE06+rVV10": 1.0, "rev-vdW-DF2": 1.0, "RPBE": 1.0}, "highest_filled_and_lowest_empty_level_from_the_upper_vacuum_eV": {"r²SCAN+rVV10": [-4.67, -3.86], "HSE06+rVV10": [-4.83, -3.73]}}, "top_of_the_path": {"height_A": -0.0, "nearest_neighbours_A": {"S": [2.44, 2.44], "Mo": [2.46, 2.66, 3.03], "Nb": [2.98]}, "guest_hirshfeld_moment_muB": 0.03, "guest_bader_charge_e": 0.63, "sheet_bonds_opened": ["Mo–Nb from 3.20 to 4.94 Å", "Mo–S from 2.40 to 4.45 Å", "Mo–S from 2.40 to 4.45 Å"], "sheet_bonds_made": ["Mo–S from 3.96 to 2.47 Å", "Mo–S from 3.96 to 2.47 Å"], "largest_move_of_a_sheet_atom_A": 1.63, "cell_moment_muB": {"r²SCAN+rVV10": 1.0, "HSE06+rVV10": 1.0, "rev-vdW-DF2": 1.0, "RPBE": 1.0}, "highest_filled_and_lowest_empty_level_from_the_upper_vacuum_eV": {"r²SCAN+rVV10": [-5.61, -4.92], "HSE06+rVV10": [-5.96, -4.74]}, "energy_of_bending_the_sheet_alone_eV": 7.91}, "path": {"about": "From above to below, in r²SCAN+rVV10, without the finer mesh. Energies count from the landing from above, and the images' include the smearing's entropy.", "steps": [{"minimum_eV": 0.0, "height_A": 3.72, "nearest_neighbours_A": {"S": [2.72, 2.72]}}, {"hop": "climbed", "top_eV": 7.82, "images_height_A": [3.72, 3.75, 2.92, 1.31, -0.0, -1.17, -2.76, -3.74, -3.72], "images_eV": [0.0, 0.21, 1.99, 7.71, 7.82, 7.72, 2.74, 0.21, 0.0], "images_cell_moment_muB": [1.0, 1.0, 1.0, 1.0, 1.0, 1.0, 1.0, 1.0, 1.0]}, {"minimum_eV": 0.0, "height_A": -3.72, "nearest_neighbours_A": {"S": [2.72, 2.72]}}], "crosses_this_far_from_the_axis_A": 2.7, "higher_paths_tops_eV": [8.19, 8.21]}, "structures": {"about": "Cartesian positions in Å, from r²SCAN+rVV10, of the guest and of 24 of the sheet's atoms about its way.", "cell": [[14.276, 8.242, 0.0], [-14.276, 8.242, 0.0], [0.0, 0.0, 17.0]], "empty": ["Mo 3.20 -0.01 0.00", "S -3.17 1.83 1.55", "S -3.17 1.83 -1.55", "Nb 0.00 0.00 0.00", "S 1.63 -0.94 1.56", "S 1.63 -0.94 -1.56", "Mo -1.59 2.78 0.00", "S 0.00 1.88 1.56", "S 0.00 1.88 -1.56", "Mo 1.59 2.78 0.00", "Mo 0.00 -5.49 0.00", "Mo -1.61 -2.77 0.00", "S 0.00 -3.66 1.55", "S 0.00 -3.66 -1.55", "Mo 1.61 -2.77 0.00", "S 3.19 -3.68 1.55", "Mo -4.78 -2.76 0.00", "S -3.19 -3.68 1.55", "S -3.19 -3.68 -1.55", "S -4.78 -0.92 1.55", "S -4.78 -0.92 -1.55", "Mo -3.20 -0.01 0.00", "S -1.63 -0.94 1.56", "S -1.63 -0.94 -1.56"], "landing_from_above": ["Pb 0.00 -0.72 3.73", "Mo 3.21 0.01 0.01", "S -3.18 1.85 1.56", "S -3.18 1.83 -1.55", "Nb 0.00 0.01 0.02", "S 1.65 -0.96 1.59", "S 1.62 -0.93 -1.54", "Mo -1.60 2.77 0.00", "S 0.00 1.90 1.58", "S 0.00 1.87 -1.57", "Mo 1.60 2.77 0.00", "Mo 0.00 -5.50 0.00", "Mo -1.59 -2.78 0.01", "S 0.00 -3.69 1.57", "S 0.00 -3.67 -1.55", "Mo 1.59 -2.79 0.01", "S 3.19 -3.69 1.56", "Mo -4.76 -2.75 0.00", "S -3.19 -3.69 1.56", "S -3.18 -3.67 -1.56", "S -4.79 -0.92 1.56", "S -4.77 -0.91 -1.55", "Mo -3.21 0.01 0.01", "S -1.65 -0.96 1.59", "S -1.62 -0.93 -1.54"], "top_of_the_path": ["Pb -1.92 -1.96 0.00", "Mo 3.15 0.00 0.00", "S -3.22 2.09 1.58", "S -3.22 2.09 -1.58", "Nb 0.04 0.28 0.00", "S 1.56 -0.93 1.54", "S 1.56 -0.93 -1.55", "Mo -1.61 2.94 0.00", "S 0.02 2.09 1.59", "S 0.02 2.09 -1.59", "Mo 1.61 2.87 0.00", "Mo 0.44 -5.76 0.00", "Mo -1.56 -4.40 0.00", "S 0.20 -3.88 1.57", "S 0.20 -3.88 -1.57", "Mo 1.70 -2.81 0.00", "S 3.25 -3.72 1.57", "Mo -4.85 -2.76 0.00", "S -3.38 -3.93 1.59", "S -3.38 -3.93 -1.59", "S -4.76 -0.87 1.54", "S -4.76 -0.87 -1.54", "Mo -3.27 0.33 0.00", "S -1.61 -0.33 1.78", "S -1.61 -0.32 -1.78"]}, "run_times": ["relaxation with r²SCAN+rVV10 in our DFT code (3 atoms): 6 s on 8 vCPUs (AMD EPYC).", "starting structures, relaxed by the learned potential PET-MAD-S 1.6 (81 atoms): 45 s on 4 vCPUs (AMD EPYC).", "r²SCAN+rVV10 relaxations in our DFT code, with searches for lower electronic states, 17 runs (81 to 82 atoms): 133 to 815 s each on 16 vCPUs (AMD EPYC, AMD EPYC 9755, Intel Xeon).", "a search for resting places and paths, by the learned potential PET-MAD-S 1.6 (82 atoms): 2,323 s on 8 vCPUs (AMD EPYC).", "r²SCAN+rVV10 climbing elastic band in our DFT code, with a search for lower electronic states at its top, 6 runs (82 atoms): 1,270 to 4,476 s each on 16 vCPUs (AMD EPYC, Intel Xeon).", "single points in our DFT code, with searches for lower electronic states, by r²SCAN+rVV10, rev-vdW-DF2, RPBE, 5 runs (1 to 82 atoms): 247 to 722 s each on 16 vCPUs (AMD EPYC, AMD EPYC 9755, Intel Xeon 6975P-C).", "HSE06+rVV10 single point in our DFT code, started from r²SCAN+rVV10's, with searches for lower electronic states, 2 runs (82 atoms): 27 to 28 s each on one H100.", "single points in our DFT code, with searches for lower electronic states, by r²SCAN+rVV10 (81 atoms): 296 s on 16 vCPUs (AMD EPYC 9755).", "HSE06+rVV10 single point in our DFT code, started from r²SCAN+rVV10's, with searches for lower electronic states, 2 runs (1 to 81 atoms): 20 to 78 s each on one H200.", "r²SCAN+rVV10 relaxation of the solid metal in our DFT code (1 atoms): 16 s on 8 vCPUs (AMD EPYC)."]}